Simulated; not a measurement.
{"series": "Selective deposition: MoO₂Br₂ [dibromodioxomolybdenum], after each inhibitor, on two surfaces. The first is bare Mo(110), and the second is amorphous SiO₂ with 4.1 OH per nm²", "what_changes": "the inhibitor", "about": "These values are gathered from the members' own records, and the series may have further members that aren't given here. A pair of members is compared in the methods that have both. The methods disagree on it if two put it in opposite orders, each by more than any stated margin, and it's otherwise too close to tell if one is within that margin. Signs are counted likewise. A percentage is null where the mean size is within the margin. Agreement between methods doesn't show that they're right.", "quantities": [{"quantity": "the inhibitor's binding energy on the first clean surface less that on the second, in eV, which is negative where the first binds it more strongly", "methods_and_checks": ["Plane-wave PAW DFT, on periodic slabs. Learned potentials quenched any glass and proposed the poses and paths, and r²SCAN+rVV10 refined the lowest, so it gives the structures, bond lengths and charges. The other functionals' energies are single points on those structures, with hybrids only where the slab has a gap. A lower pose or path may exist, and only a few sorts of first reaction were searched. This method's transition states missed our check against measurements: r²SCAN+rVV10 put 18 of 19, mostly of small molecules on silicon and metals, lower against the gas than experiments do, and was off by 0.38 eV on average (76% of their mean size, or 3.7 decades in a rate at 250 °C), and rev-vdW-DF2 by 0.30 eV (59%). A second check judged r²SCAN+rVV10's mean errors by pass marks that we fixed beforehand. Its measurements are mostly of small molecules, and its desorptions mostly of weakly bound ones, near 200 K. The 55 free-energy barriers to desorption from metals were 22% off, mostly too high, which passes, but is no better than guessing one value for all (rev-vdW-DF2 was 30% off, mostly too low, and misses). Without Au and Ag r²SCAN+rVV10's error is 32%, which would miss. The 31 on bare oxides and graphite were 18% off, which passes (rev-vdW-DF2 was 29% off, and misses). The 20 prefactors of desorption were 1.5 decades off, mostly too high, which only just passes, but is no better than guessing one value for all. The 16 free-energy barriers to a first reaction on metals were 26% off, mostly too low, which misses (rev-vdW-DF2 was 26% off, mostly too low, and misses). The 14 free-energy barriers to a layer's decomposition on metals were 51% off, mostly too high, which misses, and is no better than guessing one value for all (rev-vdW-DF2 was 50% off, and misses). The worst was four times too high, in a perfect layer that left its fragments no free site, and 3 more layers gave no value. The 10 chances that a precursor reacts at a collision were 4.2 decades off, too high in 8, which misses, and is no better than guessing one value for all (rev-vdW-DF2 was 4.0 decades off, too high in 8, and misses). About half of those references are our estimates from the dose that saturates a face, whereas the calculation is for its best site. The 12 chances that H₂ or CH₄ reacts at a collision with a metal were 1.6 decades off, too high in 12, which passes (rev-vdW-DF2 was 1.0 decades off, too high in 10, and passes). The 43 full layers' densities were 27% off, which misses. On metals the outcome was right for 42 of 43 molecules that react on heating, and 18 of 27 that leave whole, which misses. Another 5 of its slowest cases hadn't ended. No rate was checked for a precursor of Mo, Ru or Hf, on a native oxide, or for any precursor on a layer. These are calculated steps on ideal slabs, and no forecast of whether or where a film grows, even where the methods agree. A rule that we built on such steps called 22 of 50 published cases of selective deposition rightly (44%), where always saying “no selectivity” gets 25."], "members": [{"member": "AcOH [acetic acid]", "note": "Its binding on Mo(110) has these doubts. The bound molecule has a bond far longer than in the gas (C–O, by 20%), so it's only loosely called whole.", "r²SCAN+rVV10": -0.84, "rev-vdW-DF2": -0.64, "optB88-vdW": -0.54}, {"member": "BuSH [butanethiol]", "r²SCAN+rVV10": -1.11, "rev-vdW-DF2": -0.96, "optB88-vdW": -0.7}, {"member": "Hacac [acetylacetone (enol)]", "r²SCAN+rVV10": -1.77, "rev-vdW-DF2": -1.48, "optB88-vdW": -1.11}, {"member": "SiMe₂(NMe₂)₂ [bis(dimethylamino)dimethylsilane]", "note": "Its binding on Mo(110) has these doubts. The bound molecule comes within 3.0 Å of its periodic image, so its energy includes that contact.", "r²SCAN+rVV10": -0.54, "rev-vdW-DF2": -0.32, "optB88-vdW": -0.01}, {"member": "SiMe₃(NMe₂) [(dimethylamino)trimethylsilane]", "r²SCAN+rVV10": -0.25, "rev-vdW-DF2": -0.04, "optB88-vdW": 0.15}, {"member": "aniline", "r²SCAN+rVV10": -2.34, "rev-vdW-DF2": -2.13, "optB88-vdW": -1.64}], "agreement": {"margin": 0.05, "all methods": {"on_each_member's_sign": {"agree": 4, "disagree": 1, "too_close_to_tell": 1}, "on_each_pair's_order": {"agree": 15, "disagree": 0}}, "rev-vdW-DF2 against r²SCAN+rVV10": {"on_each_member's_sign": {"agree": 5, "disagree": 0, "too_close_to_tell": 1}, "on_each_pair's_order": {"agree": 15, "disagree": 0}, "mean_difference": 0.213, "mean_absolute_difference_as_percent_of_the_mean_size": 18.7, "mean_absolute_difference_in_changes_between_members_as_percent_of_their_mean_size": 5.3}, "optB88-vdW against r²SCAN+rVV10": {"on_each_member's_sign": {"agree": 4, "disagree": 1, "too_close_to_tell": 1}, "on_each_pair's_order": {"agree": 15, "disagree": 0}, "mean_difference": 0.5, "mean_absolute_difference_as_percent_of_the_mean_size": 43.8, "mean_absolute_difference_in_changes_between_members_as_percent_of_their_mean_size": 20.1}}}]}